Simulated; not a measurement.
{"material": "amorphous SiO₂/largely crystalline HfO₂ with an oxide layer of 50% Ca and 50% Pr", "family": "dipole layers between amorphous silica and largely crystalline hafnia", "design": {"dopant": "Pr", "codopant": "Ca", "share": 50}, "added_cations_1e14_per_cm2": {"Ca": 3.63, "Pr": 3.63}, "method": "Learned potentials made this structure. NEP89 quenched the two films, and PET-MAD relaxed them, and then, with every mass set to 25 u, melted the middle of the stack at 5000 K, held it at 3200 K for 4.5 ps, cooled it to 1400 K in 9 ps and then to 100 K, and relaxed it. r²SCAN in our DFT code at 500 eV (PAW, Γ point, dipole correction) then relaxed it for up to 12 steps, towards 0.12 eV/Å. Atoms tagged 0 stayed where the potentials put them, and those tagged 2 moved as one body. The undoped stacks' and crystalline oxides' values were calculated beforehand in our DFT code, with the same PAW files. A threshold shift is the vacuum step of a blank, which is the same stack with a layer of HfO₂, less this stack's. The learned potential is poor for open 4f shells, so it melted La in place of Pr, and only the DFT relaxation tells the two apart. There Pr is trivalent, with its 4f electrons held in the core, so their levels are left out of the gap.", "check_against_measurements": "This method missed its check: for six elements, differences between mean shifts were 0.32 V off, where 0.25 was allowed and predicting no change gives 0.44. That supports a large change's direction, and not its size. The other quantities are unchecked. No measured shift was compared for Ca. No measured shift was compared for Pr.", "limits": "There is no silicon channel, gate metal or fixed charge, and the layer was put at the interface by hand. The potentials have no explicit long-range electrostatics. PET-MAD's energies favour large dipoles more than r²SCAN's do, so it probably exaggerates differences between layers. The slab's free faces can set its gap. The melt's height is fixed by an assumed volume for each oxide, which the added thickness mostly repeats.", "note": "This is one small glass. Its step scatters from glass to glass by 0.6 to 1.2 V, depending on the layer, so only the mean of many is a prediction. A state's shares are as our DFT code divides it among the atoms, and another division would give other shares.", "caution": "Some of these results are doubtful; see the notes after them.", "zero_of_the_shifts": "The blank only adds HfO₂ to HfO₂, which should shift nothing, yet its vacuum step lies 0.26 ± 0.05 V from that of the stack with no layer, for an unknown cause. So the zero of these shifts is unsure by about that much, and those from the blank were mostly more negative than the measured ones.", "threshold_shift_of_all_cells_V": {"mean": -0.807, "standard_error": 0.086, "cells": 125, "mean_from_the_stack_with_no_layer": -0.549}, "r2SCAN": {"vacuum_step_hafnia_less_silica_eV": -0.838, "slab_gap_eV": 4.438, "highest_filled_state_shares": {"O": 0.96, "Si": 0.0, "Hf": 0.03, "Ca": 0.01, "Pr": 0.01}, "lowest_empty_state_shares": {"O": 0.4, "Si": 0.01, "Hf": 0.59, "Ca": 0.0, "Pr": 0.0}, "threshold_shift_V": -0.707, "largest_force_left_eV_per_angstrom": 0.102, "dopants": {"Ca": {"effective_coordination_number": 5.6, "oxygen_bond_angstrom": 2.383, "share_of_its_oxygens_on_Si": 0.65, "share_of_its_oxygens_on_Hf": 0.5}, "Pr": {"effective_coordination_number": 6.33, "oxygen_bond_angstrom": 2.431, "share_of_its_oxygens_on_Si": 0.36, "share_of_its_oxygens_on_Hf": 0.73}}, "Si_O_Si_bridges": 42, "oxygens_on_one_Si": 13, "O_O_bonds": 0}, "structure_from_the_learned_potentials": {"cell_angstrom": [10.5, 10.5, 29.0], "elements": "O Si Si Si O O O Si O O O O O O O Si O O Si Si O O Si O O Si O O Si O Si O Si O Si O O O Si O O O O O Si Si O O O Si O O O O Si O O Si O O O O O Si O Si O Si Si Si O O O O O Hf O Hf O O Hf Hf Hf Hf Hf O O O Hf O O O O Hf O Hf O O O O O O O O O O O O O Hf O Hf Hf O Hf Hf O O O O Hf Hf O O O Hf O O Hf O Hf Hf Hf O O O Hf O O O O Hf O O Ca Pr Ca Ca O O O O O Pr Pr Pr O O O Ca O O", "tags": "111010100110101011000100100011101000011111101111011010101000010100111010111121111111212121222221221212221222122122211111211122211122221122122121111111111111111111", "positions_angstrom": [[9.217, 7.931, 12.899], [7.345, 9.005, 10.459], [1.795, 9.379, 10.588], [6.634, 8.382, 7.52], [4.887, 1.325, 12.881], [3.826, 2.789, 8.834], [0.713, 9.054, 11.784], [9.465, 2.589, 8.287], [0.504, 2.255, 7.823], [2.209, 5.31, 16.639], [1.678, 5.344, 9.178], [0.215, 10.23, 7.781], [7.379, 7.453, 10.916], [9.564, 5.928, 6.1], [6.498, 9.945, 11.431], [0.152, 10.073, 6.145], [0.043, 5.625, 14.031], [5.863, 3.149, 11.044], [8.408, 1.641, 5.85], [4.251, 2.934, 7.295], [5.741, 6.997, 7.521], [7.185, 10.028, 14.105], [5.97, 5.375, 7.442], [7.142, 5.053, 6.378], [6.756, 7.004, 13.558], [5.689, 0.572, 6.112], [8.088, 7.968, 6.976], [10.138, 7.206, 8.41], [0.293, 2.736, 11.109], [10.432, 6.833, 10.82], [5.578, 4.577, 10.331], [8.391, 1.663, 7.485], [2.74, 4.029, 9.575], [6.766, 9.087, 8.962], [2.854, 0.858, 6.158], [1.548, 0.157, 5.486], [4.211, 0.313, 5.442], [1.408, 0.316, 9.928], [0.836, 6.763, 9.444], [7.192, 1.552, 12.714], [3.966, 4.87, 10.198], [8.337, 5.355, 12.278], [1.778, 3.036, 10.404], [4.683, 4.481, 6.995], [7.154, 6.406, 12.12], [3.462, 9.021, 12.972], [2.806, 3.414, 15.02], [9.658, 2.419, 9.918], [3.076, 2.492, 6.233], [5.946, 2.61, 12.601], [10.452, 4.127, 11.84], [6.43, 4.784, 8.878], [5.84, 5.644, 11.535], [9.149, 4.119, 7.891], [3.312, 4.124, 16.361], [2.651, 0.53, 7.768], [1.828, 8.083, 9.582], [9.586, 7.378, 6.877], [9.504, 0.503, 5.452], [8.792, 3.213, 5.452], [6.974, 1.133, 5.262], [5.843, 3.741, 13.722], [6.045, 9.573, 6.607], [6.112, 0.057, 12.924], [5.433, 1.809, 7.149], [8.686, 4.574, 6.397], [0.463, 1.644, 12.268], [9.83, 8.23, 11.446], [9.596, 4.728, 13.083], [1.196, 0.878, 8.402], [8.965, 9.279, 10.543], [10.424, 8.464, 5.98], [8.403, 2.686, 19.999], [9.757, 9.427, 15.034], [1.442, 2.769, 20.13], [5.223, 6.439, 17.658], [10.182, 1.298, 21.923], [3.135, 3.853, 19.654], [1.623, 5.205, 19.374], [10.17, 5.473, 17.743], [3.222, 8.887, 19.616], [10.262, 4.074, 19.527], [10.389, 9.21, 19.635], [6.512, 9.125, 19.626], [6.682, 5.077, 23.312], [4.807, 5.114, 19.204], [4.934, 9.029, 23.676], [4.883, 2.678, 20.065], [4.934, 7.661, 22.206], [8.366, 7.104, 16.126], [3.178, 3.826, 21.726], [6.682, 6.544, 21.917], [10.186, 3.826, 21.729], [10.182, 5.075, 23.314], [3.18, 1.297, 21.92], [3.467, 8.6, 15.731], [4.929, 3.779, 23.676], [1.435, 9.025, 23.678], [4.973, 7.787, 20.148], [10.181, 6.545, 21.921], [8.35, 1.871, 16.125], [1.434, 3.778, 23.688], [1.431, 0.968, 23.738], [8.432, 0.972, 23.737], [10.131, 2.861, 17.978], [8.428, 6.223, 23.735], [6.689, 3.824, 21.728], [4.933, 0.97, 23.73], [3.515, 10.261, 16.708], [4.933, 2.411, 22.205], [6.69, 9.074, 21.723], [8.122, 8.286, 14.604], [1.431, 7.66, 22.203], [1.431, 6.222, 23.736], [8.433, 7.662, 22.204], [8.495, 6.754, 18.131], [6.628, 7.846, 18.098], [0.7, 1.59, 15.232], [3.182, 9.448, 11.428], [1.434, 7.764, 20.064], [10.182, 10.322, 23.309], [1.38, 6.689, 17.949], [9.677, 0.113, 18.449], [1.64, 7.976, 16.147], [3.184, 6.546, 21.921], [6.684, 10.325, 23.308], [10.184, 9.074, 21.722], [4.693, 10.223, 19.591], [6.712, 4.112, 19.504], [8.456, 8.174, 19.958], [1.431, 2.413, 22.212], [8.434, 2.415, 22.21], [3.181, 10.322, 23.308], [8.437, 3.78, 23.687], [2.528, 9.805, 14.088], [8.49, 5.263, 19.701], [3.181, 5.074, 23.312], [6.686, 1.296, 21.918], [1.691, 10.055, 18.99], [4.934, 6.222, 23.738], [8.436, 9.028, 23.679], [8.414, 1.643, 18.101], [3.181, 9.074, 21.721], [10.272, 7.99, 18.052], [7.02, 3.788, 15.762], [0.271, 3.825, 15.871], [2.422, 1.613, 13.675], [4.788, 5.841, 14.008], [3.239, 3.133, 17.685], [3.374, 7.56, 18.023], [6.986, 0.209, 18.515], [9.033, 3.605, 14.136], [4.978, 7.351, 15.839], [4.862, 1.277, 18.006], [9.188, 1.109, 13.976], [0.811, 10.343, 16.67], [6.663, 2.844, 17.954], [4.967, 9.384, 13.389], [3.191, 7.503, 13.516], [0.82, 7.725, 14.034], [6.978, 5.35, 17.713], [4.795, 4.781, 16.247]]}, "structure_after_r2SCAN": {"cell_angstrom": [10.5, 10.5, 29.0], "elements": "O Si Si Si O O O Si O O O O O O O Si O O Si Si O O Si O O Si O O Si O Si O Si O Si O O O Si O O O O O Si Si O O O Si O O O O Si O O Si O O O O O Si O Si O Si Si Si O O O O O Hf O Hf O O Hf Hf Hf Hf Hf O O O Hf O O O O Hf O Hf O O O O O O O O O O O O O Hf O Hf Hf O Hf Hf O O O O Hf Hf O O O Hf O O Hf O Hf Hf Hf O O O Hf O O O O Hf O O Ca Pr Ca Ca O O O O O Pr Pr Pr O O O Ca O O", "tags": "111010100110101011000100100011101000011111101111011010101000010100111010111121111111212121222221221212221222122122211111211122211122221122122121111111111111111111", "positions_angstrom": [[9.283, 7.984, 12.82], [7.43, 9.009, 10.416], [1.873, 9.377, 10.513], [6.634, 8.382, 7.52], [5.006, 1.373, 12.846], [3.826, 2.789, 8.834], [0.808, 9.054, 11.715], [9.465, 2.589, 8.287], [0.504, 2.255, 7.823], [2.414, 5.401, 16.438], [1.727, 5.352, 9.12], [0.215, 10.23, 7.781], [7.491, 7.438, 10.806], [9.564, 5.928, 6.1], [6.61, 9.926, 11.422], [0.152, 10.073, 6.145], [0.218, 5.691, 13.856], [5.917, 3.165, 10.996], [8.408, 1.641, 5.85], [4.251, 2.934, 7.295], [5.741, 6.997, 7.521], [7.249, 10.111, 14.099], [5.97, 5.375, 7.442], [7.142, 5.053, 6.378], [6.849, 7.094, 13.445], [5.689, 0.572, 6.112], [8.088, 7.968, 6.976], [10.138, 7.206, 8.41], [0.319, 2.752, 11.05], [10.51, 6.842, 10.788], [5.602, 4.595, 10.326], [8.391, 1.663, 7.485], [2.765, 4.036, 9.552], [6.766, 9.087, 8.962], [2.854, 0.858, 6.158], [1.548, 0.157, 5.486], [4.211, 0.313, 5.442], [1.435, 0.322, 9.913], [0.878, 6.764, 9.399], [7.312, 1.574, 12.61], [3.982, 4.856, 10.222], [8.409, 5.38, 12.214], [1.794, 3.024, 10.331], [4.683, 4.481, 6.995], [7.24, 6.439, 12.039], [3.551, 9.076, 12.858], [2.983, 3.558, 14.782], [9.652, 2.407, 9.905], [3.076, 2.492, 6.233], [6.074, 2.637, 12.546], [10.515, 4.179, 11.703], [6.43, 4.784, 8.878], [5.894, 5.687, 11.494], [9.149, 4.119, 7.891], [3.519, 4.223, 16.142], [2.651, 0.53, 7.768], [1.871, 8.09, 9.496], [9.586, 7.378, 6.877], [9.504, 0.503, 5.452], [8.792, 3.213, 5.452], [6.974, 1.133, 5.262], [6.013, 3.792, 13.638], [6.045, 9.573, 6.607], [6.216, 0.102, 12.884], [5.433, 1.809, 7.149], [8.686, 4.574, 6.397], [0.5, 1.678, 12.209], [9.912, 8.252, 11.377], [9.717, 4.798, 12.968], [1.196, 0.878, 8.402], [9.049, 9.297, 10.465], [10.424, 8.464, 5.98], [8.613, 2.757, 19.757], [9.865, 9.5, 14.909], [1.651, 2.836, 19.863], [5.437, 6.562, 17.485], [10.4, 1.377, 21.659], [3.347, 3.923, 19.401], [1.852, 5.28, 19.145], [10.398, 5.558, 17.54], [3.437, 9.004, 19.359], [10.485, 4.15, 19.278], [10.594, 9.3, 19.385], [6.73, 9.216, 19.371], [6.9, 5.156, 23.047], [4.997, 5.195, 18.991], [5.152, 9.108, 23.412], [5.094, 2.744, 19.802], [5.152, 7.74, 21.941], [8.584, 7.065, 15.914], [3.396, 3.906, 21.461], [6.9, 6.624, 21.653], [10.404, 3.905, 21.464], [10.4, 5.154, 23.05], [3.398, 1.376, 21.656], [3.677, 8.683, 15.578], [5.148, 3.859, 23.412], [1.653, 9.105, 23.413], [5.193, 7.86, 19.857], [10.399, 6.624, 21.657], [8.464, 1.939, 15.922], [1.652, 3.858, 23.424], [1.65, 1.047, 23.474], [8.65, 1.051, 23.473], [10.315, 2.961, 17.72], [8.647, 6.303, 23.471], [6.907, 3.903, 21.464], [5.151, 1.049, 23.466], [3.718, 10.382, 16.496], [5.151, 2.49, 21.94], [6.908, 9.153, 21.458], [8.213, 8.352, 14.524], [1.65, 7.739, 21.938], [1.649, 6.301, 23.471], [8.651, 7.742, 21.939], [8.716, 6.82, 17.938], [6.874, 7.964, 17.833], [0.868, 1.69, 15.076], [3.29, 9.455, 11.297], [1.653, 7.848, 19.794], [10.4, 10.402, 23.044], [1.579, 6.79, 17.748], [9.885, 0.201, 18.205], [1.826, 8.093, 15.981], [3.402, 6.625, 21.657], [6.903, 10.405, 23.043], [10.402, 9.154, 21.457], [4.917, 10.314, 19.361], [6.906, 4.192, 19.272], [8.67, 8.251, 19.721], [1.65, 2.492, 21.948], [8.652, 2.494, 21.946], [3.4, 10.401, 23.043], [8.656, 3.859, 23.422], [2.594, 9.875, 13.932], [8.707, 5.338, 19.483], [3.399, 5.154, 23.048], [6.904, 1.376, 21.653], [1.893, 10.143, 18.757], [5.152, 6.302, 23.474], [8.654, 9.108, 23.414], [8.62, 1.725, 17.874], [3.4, 9.153, 21.456], [10.462, 8.082, 17.816], [7.256, 3.932, 15.598], [0.521, 3.932, 15.658], [2.517, 1.68, 13.533], [4.894, 5.903, 13.878], [3.46, 3.19, 17.427], [3.587, 7.681, 17.76], [7.197, 0.297, 18.268], [9.213, 3.676, 14.044], [5.209, 7.463, 15.661], [5.105, 1.37, 17.771], [9.297, 1.156, 13.906], [1.018, 10.403, 16.467], [6.87, 2.947, 17.719], [5.038, 9.448, 13.34], [3.304, 7.56, 13.404], [0.921, 7.806, 13.942], [7.166, 5.452, 17.536], [4.986, 4.905, 16.066]]}, "notes_on_the_results": {"known_limit": "Where our DFT code holds a lanthanide's 4f shell in the core, it uses pslibrary's PAW files with an added f projector. That projector was set by agreement with VASP, so a repeat in VASP isn't wholly independent. "}, "run_times": ["melt and quench of 2 cells with the learned potential PET-MAD, 64 runs (162 atoms): 2,072 to 5,404 s each on 4 vCPUs (AMD EPYC, Intel Xeon).", "r²SCAN relaxation in our DFT code, 126 runs (162 atoms): 146 to 1,388 s each on 16 vCPUs (AMD EPYC, Intel Xeon).", "HSE06 single point in our DFT code, 4 runs (162 atoms): 453 to 1,267 s each on 16 vCPUs (AMD EPYC, Intel Xeon)."]}